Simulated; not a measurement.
{"material": "amorphous SiO₂/largely crystalline HfO₂ with an oxide layer of 50% B and 50% Ra", "family": "dipole layers between amorphous silica and largely crystalline hafnia", "design": {"dopant": "Ra", "codopant": "B", "share": 50}, "added_cations_1e14_per_cm2": {"B": 3.63, "Ra": 3.63}, "method": "Learned potentials made this structure. NEP89 quenched the two films, and PET-MAD relaxed them, and then, with every mass set to 25 u, melted the middle of the stack at 5000 K, held it at 3200 K for 4.5 ps, cooled it to 1400 K in 9 ps and then to 100 K, and relaxed it. r²SCAN at 500 eV (PAW, Γ point, dipole correction) then relaxed it for up to 12 steps, towards 0.12 eV/Å. Atoms tagged 0 stayed where the potentials put them, and those tagged 2 moved as one body. The undoped stacks' and crystalline oxides' values were calculated beforehand in the DFT code, with the same PAW files. A threshold shift is the vacuum step of a blank, which is the same stack with a layer of HfO₂, less this stack's.", "check_against_measurements": "This method missed its check: for six elements, differences between mean shifts were 0.32 V off, where 0.25 was allowed and predicting no change gives 0.44. That supports a large change's direction, and not its size. The other quantities are unchecked. No measured shift was compared for B. No measured shift was compared for Ra.", "limits": "There is no silicon channel, gate metal or fixed charge, and the layer was put at the interface by hand. The potentials have no explicit long-range electrostatics. PET-MAD's energies favour large dipoles more than r²SCAN's do, so it probably exaggerates differences between layers. The slab's free faces can set its gap. The melt's height is fixed by an assumed volume for each oxide, which the added thickness mostly repeats.", "note": "This is one small glass. Its step scatters from glass to glass by 0.6 to 1.2 V, depending on the layer, so only the mean of many is a prediction. A state's shares are as the DFT code divides it among the atoms, and another division would give other shares.", "zero_of_the_shifts": "The blank only adds HfO₂ to HfO₂, which should shift nothing, yet its vacuum step lies 0.26 ± 0.05 V from that of the stack with no layer, for an unknown cause. So the zero of these shifts is unsure by about that much, and those from the blank were mostly more negative than the measured ones.", "threshold_shift_of_all_cells_V": {"mean": -0.933, "standard_error": 0.08, "cells": 128, "mean_from_the_stack_with_no_layer": -0.669}, "r2SCAN": {"vacuum_step_hafnia_less_silica_eV": -1.968, "slab_gap_eV": 3.114, "highest_filled_state_shares": {"O": 0.92, "Si": 0.0, "Hf": 0.01, "B": 0.03, "Ra": 0.04}, "lowest_empty_state_shares": {"O": 0.44, "Si": 0.0, "Hf": 0.54, "B": 0.0, "Ra": 0.01}, "threshold_shift_V": 0.599, "largest_force_left_eV_per_angstrom": 0.078, "dopants": {"B": {"effective_coordination_number": 2.94, "oxygen_bond_angstrom": 1.369, "share_of_its_oxygens_on_Si": 0.67, "share_of_its_oxygens_on_Hf": 0.25}, "Ra": {"effective_coordination_number": 5.71, "oxygen_bond_angstrom": 2.809, "share_of_its_oxygens_on_Si": 0.45, "share_of_its_oxygens_on_Hf": 0.65}}, "Si_O_Si_bridges": 42, "oxygens_on_one_Si": 13, "O_O_bonds": 0}, "structure_from_the_learned_potentials": {"cell_angstrom": [10.5, 10.5, 29.0], "elements": "O O Si O O O O Si Si O O Si O O O Si O O Si Si Si O O Si O O O Si O O Si Si O O O O O Si Si O O O Si Si O O Si O O Si O O O O O O O O O Si O Si Si O O O O Si Si O O Si Hf O O O Hf Hf O O O Hf O Hf O Hf Hf O O Hf Hf O O O O Hf O O O O Hf Hf O Hf Hf O O O O O O O O O Hf Hf Hf Hf O O O O O Hf O O Hf O O O O Hf O O O Hf Hf O O O Hf O O O B O B O Ra Ra O Ra O Ra O O B B O O O O", "tags": "100010111010110001101101111100110011101101010001000101011110010100001000112212121111212222222122211212122112112211121222122111111112122211221221111111111111111111", "positions_angstrom": [[9.555, 2.923, 10.136], [0.514, 7.755, 7.82], [7.578, 5.099, 5.859], [5.448, 2.96, 7.213], [6.561, 1.809, 13.93], [6.96, 9.418, 5.642], [10.063, 8.741, 10.762], [9.494, 5.473, 13.263], [2.603, 0.564, 9.242], [1.35, 4.02, 5.274], [9.729, 0.502, 10.976], [0.034, 3.964, 6.259], [1.26, 1.465, 9.476], [4.708, 8.719, 11.834], [3.249, 5.728, 5.505], [6.077, 6.374, 8.112], [7.47, 6.648, 5.285], [9.918, 6.331, 9.616], [10.162, 1.466, 9.759], [3.808, 7.034, 6.269], [3.913, 3.807, 12.704], [7.72, 4.712, 10.92], [5.039, 7.69, 5.44], [8.64, 3.465, 11.357], [3.145, 4.738, 11.615], [7.981, 9.684, 9.999], [5.761, 0.49, 10.596], [7.189, 6.013, 11.754], [6.71, 7.757, 7.546], [0.316, 5.029, 7.45], [6.505, 10.065, 9.438], [4.531, 10.276, 11.412], [4.504, 6.445, 7.643], [2.979, 3.756, 7.346], [10.007, 5.396, 14.754], [3.116, 0.047, 10.672], [9.66, 3.966, 12.558], [4.164, 3.02, 8.17], [9.614, 7.205, 10.931], [8.968, 7.048, 17.96], [4.05, 3.232, 5.022], [1.875, 5.663, 9.267], [5.555, 2.891, 5.606], [5.869, 1.41, 15.321], [9.461, 0.794, 8.453], [3.743, 1.508, 8.578], [9.966, 0.881, 6.923], [5.534, 8.763, 9.555], [0.534, 10.145, 6.611], [2.902, 4.169, 5.754], [2.411, 9.718, 8.35], [6.121, 6.373, 9.708], [6.595, 4.036, 5.094], [4.576, 2.342, 15.648], [0.008, 2.388, 6.646], [4.336, 0.535, 12.839], [8.04, 7.29, 11.237], [3.732, 6.847, 10.318], [10.278, 6.518, 12.272], [0.559, 6.25, 8.461], [9.084, 4.483, 5.693], [5.172, 7.505, 10.664], [1.488, 8.949, 7.264], [4.197, 4.109, 9.419], [8.576, 0.774, 6.113], [6.12, 1.372, 5.431], [6.996, 5.216, 7.394], [7.029, 0.372, 6.368], [3.253, 5.323, 10.062], [2.605, 8.134, 6.378], [6.599, 0.377, 7.992], [6.583, 7.89, 5.921], [1.788, 2.153, 18.684], [0.078, 2.115, 20.054], [6.666, 5.563, 23.97], [1.747, 0.315, 22.164], [4.683, 3.995, 19.77], [2.858, 9.062, 22.446], [7.862, 5.729, 13.27], [9.524, 3.813, 21.966], [5.214, 10.429, 15.526], [4.271, 4.335, 16.339], [8.33, 0.693, 18.789], [9.903, 4.091, 19.855], [4.224, 2.065, 23.934], [2.002, 9.006, 18.365], [0.272, 0.311, 23.551], [4.277, 0.315, 21.97], [9.473, 2.064, 23.926], [2.861, 2.064, 22.455], [8.108, 5.562, 22.442], [9.471, 5.567, 23.922], [6.668, 9.058, 23.971], [0.759, 3.897, 18.284], [1.415, 2.063, 23.978], [5.523, 0.309, 23.555], [4.275, 3.812, 21.971], [8.47, 9.026, 20.345], [0.436, 8.785, 19.746], [6.994, 3.81, 22.163], [4.569, 7.338, 19.899], [5.521, 7.31, 23.548], [5.454, 3.333, 12.407], [5.522, 3.811, 23.556], [8.11, 2.062, 22.448], [8.508, 3.6, 18.52], [3.161, 5.514, 20.271], [1.744, 3.813, 22.165], [5.669, 5.722, 19.672], [5.353, 5.896, 15.974], [9.522, 7.311, 21.959], [6.994, 0.311, 22.161], [8.484, 5.556, 20.389], [0.501, 5.834, 19.836], [7.126, 2.269, 18.326], [0.269, 3.812, 23.554], [3.226, 0.51, 16.083], [2.858, 5.564, 22.448], [1.414, 5.565, 23.972], [9.526, 0.316, 21.963], [2.517, 5.327, 16.399], [4.272, 7.31, 21.964], [6.667, 2.059, 23.974], [4.524, 0.257, 19.905], [5.586, 9.074, 19.462], [5.78, 1.983, 19.831], [9.901, 0.102, 19.856], [3.105, 2.017, 20.285], [5.769, 3.731, 17.817], [3.288, 7.32, 18.367], [3.105, 9.164, 20.273], [0.269, 7.312, 23.546], [7.032, 1.536, 16.453], [1.741, 7.313, 22.154], [4.224, 9.06, 23.921], [8.108, 9.061, 22.44], [9.532, 7.292, 19.914], [2.518, 9.218, 16.383], [6.992, 7.312, 22.153], [1.416, 9.059, 23.971], [1.994, 5.617, 18.385], [9.473, 9.063, 23.916], [4.223, 5.565, 23.926], [2.948, 2.464, 12.729], [9.988, 7.684, 17.144], [3.324, 3.892, 18.302], [9.204, 9.794, 10.58], [2.041, 2.009, 16.682], [1.154, 3.41, 14.726], [7.847, 5.234, 16.373], [3.576, 0.361, 18.176], [3.661, 7.367, 14.5], [2.432, 0.712, 14.211], [7.212, 9.276, 17.197], [9.563, 8.544, 16.254], [0.931, 0.31, 18.47], [3.214, 1.209, 13.238], [6.497, 2.497, 12.745], [0.809, 7.363, 17.548], [3.734, 4.488, 14.168], [7.616, 2.378, 11.972], [5.697, 6.536, 12.032]]}, "structure_after_r2SCAN": {"cell_angstrom": [10.5, 10.5, 29.0], "elements": "O O Si O O O O Si Si O O Si O O O Si O O Si Si Si O O Si O O O Si O O Si Si O O O O O Si Si O O O Si Si O O Si O O Si O O O O O O O O O Si O Si Si O O O O Si Si O O Si Hf O O O Hf Hf O O O Hf O Hf O Hf Hf O O Hf Hf O O O O Hf O O O O Hf Hf O Hf Hf O O O O O O O O O Hf Hf Hf Hf O O O O O Hf O O Hf O O O O Hf O O O Hf Hf O O O Hf O O O B O B O Ra Ra O Ra O Ra O O B B O O O O", "tags": "100010111010110001101101111100110011101101010001000101011110010100001000112212121111212222222122211212122112112211121222122111111112122211221221111111111111111111", "positions_angstrom": [[9.605, 2.926, 10.104], [0.514, 7.755, 7.82], [7.578, 5.099, 5.859], [5.448, 2.96, 7.213], [6.732, 1.78, 13.801], [6.96, 9.418, 5.642], [10.079, 8.716, 10.782], [9.53, 5.404, 13.256], [2.628, 0.546, 9.258], [1.35, 4.02, 5.274], [9.722, 0.484, 10.965], [0.034, 3.964, 6.259], [1.275, 1.424, 9.499], [4.768, 8.696, 11.832], [3.249, 5.728, 5.505], [6.077, 6.374, 8.112], [7.47, 6.648, 5.285], [9.899, 6.333, 9.595], [10.175, 1.451, 9.757], [3.808, 7.034, 6.269], [3.892, 3.735, 12.667], [7.779, 4.759, 10.921], [5.039, 7.69, 5.44], [8.657, 3.466, 11.301], [3.15, 4.713, 11.601], [8.022, 9.635, 9.943], [5.82, 0.463, 10.588], [7.22, 6.01, 11.808], [6.71, 7.757, 7.546], [0.316, 5.029, 7.45], [6.536, 10.037, 9.424], [4.594, 10.249, 11.404], [4.504, 6.445, 7.643], [2.979, 3.756, 7.346], [10.088, 5.323, 14.726], [3.17, 0.012, 10.669], [9.646, 3.894, 12.552], [4.164, 3.02, 8.17], [9.607, 7.181, 10.931], [9.22, 7.148, 17.866], [4.05, 3.232, 5.022], [1.875, 5.675, 9.271], [5.555, 2.891, 5.606], [6.125, 1.392, 15.234], [9.461, 0.794, 8.453], [3.743, 1.508, 8.578], [9.966, 0.881, 6.923], [5.549, 8.749, 9.545], [0.534, 10.145, 6.611], [2.902, 4.169, 5.754], [2.411, 9.718, 8.35], [6.134, 6.368, 9.7], [6.595, 4.036, 5.094], [4.836, 2.312, 15.564], [0.008, 2.388, 6.646], [4.425, 0.541, 12.81], [8.04, 7.304, 11.28], [3.751, 6.838, 10.317], [10.277, 6.451, 12.239], [0.559, 6.25, 8.461], [9.084, 4.483, 5.693], [5.199, 7.486, 10.667], [1.488, 8.949, 7.264], [4.206, 4.113, 9.408], [8.576, 0.774, 6.113], [6.12, 1.372, 5.431], [6.996, 5.216, 7.394], [7.029, 0.372, 6.368], [3.256, 5.319, 10.063], [2.605, 8.134, 6.378], [6.599, 0.377, 7.992], [6.583, 7.89, 5.921], [2.07, 2.173, 18.634], [0.318, 2.127, 20.014], [6.974, 5.586, 23.906], [2.055, 0.338, 22.1], [4.962, 4.002, 19.683], [3.166, 9.085, 22.382], [7.901, 5.706, 13.305], [9.832, 3.836, 21.901], [5.484, 10.412, 15.477], [4.347, 4.254, 16.249], [8.597, 0.726, 18.705], [10.142, 4.097, 19.769], [4.532, 2.088, 23.87], [2.277, 9.033, 18.323], [0.58, 0.334, 23.487], [4.585, 0.338, 21.906], [9.78, 2.087, 23.861], [3.169, 2.088, 22.39], [8.416, 5.585, 22.378], [9.779, 5.59, 23.857], [6.975, 9.081, 23.906], [1.02, 3.893, 18.265], [1.723, 2.086, 23.914], [5.83, 0.332, 23.491], [4.582, 3.835, 21.906], [8.745, 9.046, 20.285], [0.708, 8.825, 19.708], [7.301, 3.833, 22.099], [4.845, 7.352, 19.832], [5.829, 7.333, 23.484], [5.442, 3.281, 12.38], [5.83, 3.834, 23.492], [8.418, 2.085, 22.384], [8.745, 3.636, 18.426], [3.454, 5.54, 20.241], [2.052, 3.836, 22.1], [5.934, 5.739, 19.569], [5.403, 5.799, 15.872], [9.83, 7.334, 21.895], [7.302, 0.334, 22.096], [8.751, 5.592, 20.328], [0.748, 5.839, 19.792], [7.382, 2.292, 18.212], [0.577, 3.836, 23.489], [3.516, 0.502, 16.038], [3.166, 5.587, 22.384], [1.722, 5.588, 23.908], [9.834, 0.339, 21.899], [2.629, 5.317, 16.374], [4.58, 7.333, 21.9], [6.975, 2.082, 23.91], [4.821, 0.264, 19.838], [5.856, 9.086, 19.383], [6.072, 1.988, 19.754], [10.159, 0.137, 19.774], [3.395, 2.046, 20.237], [5.969, 3.69, 17.727], [3.536, 7.334, 18.341], [3.397, 9.19, 20.236], [0.577, 7.335, 23.481], [7.319, 1.572, 16.329], [2.049, 7.336, 22.089], [4.532, 9.083, 23.856], [8.416, 9.084, 22.376], [9.808, 7.318, 19.825], [2.773, 9.232, 16.363], [7.3, 7.335, 22.089], [1.724, 9.082, 23.906], [2.234, 5.643, 18.336], [9.781, 9.086, 23.852], [4.53, 5.588, 23.862], [2.938, 2.388, 12.638], [10.291, 7.77, 17.109], [3.558, 3.929, 18.279], [9.221, 9.764, 10.565], [2.405, 2.071, 16.658], [1.087, 3.16, 14.718], [7.906, 5.355, 16.366], [3.832, 0.381, 18.139], [3.601, 7.224, 14.416], [2.562, 0.701, 14.239], [7.566, 9.296, 17.092], [9.978, 8.705, 16.251], [1.19, 0.343, 18.401], [3.285, 1.178, 13.209], [6.525, 2.467, 12.63], [1.071, 7.384, 17.567], [3.694, 4.368, 14.139], [7.579, 2.366, 11.763], [5.711, 6.494, 12.036]]}, "run_times": ["melt and quench of 2 cells with the learned potential PET-MAD, 64 runs (162 atoms): 3,363 to 5,382 s each on 4 vCPUs (AMD EPYC).", "r²SCAN relaxation, 128 runs (162 atoms): 277 to 1,927 s each on 16 vCPUs (AMD EPYC, Intel Xeon).", "HSE06 single point, 4 runs (162 atoms): 402 to 919 s each on 16 vCPUs (AMD EPYC, Intel Xeon)."]}